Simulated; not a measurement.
{"formula": "CsRhPbH6", "space_group": "P3m1", "property": "spin–orbit splittings at the band edges", "method": {"name": "r²SCAN with spin–orbit coupling", "program": "dft", "known_error": "In our tests on 11 semiconductors with no atom heavier than tellurium, r²SCAN's split-off energies were typically 5% under the measured ones (in Carrier and Wei, arXiv:cond-mat/0403409), while its gaps are usually too narrow, and its spin splittings have had only one test against measurement (Sakano et al., arXiv:1205.3005)."}, "notes": ["The bands, and so the gap, were made self-consistent with spin–orbit coupling, with no atom moved.", "Coordinates of k are in the reciprocal axes of the conventional cell.", "The remaining notes are on the crystal's structure and ground state.", "The gap in r²SCAN is typically 20 to 30% too narrow, by our tests."], "values": {"r²SCAN_gap_without_the_coupling_eV": 2.2, "r²SCAN_gap_with_the_coupling_eV": 2.1, "valence_top_at": "near k = (0.22, 0.22, 0)", "conduction_bottom_at": "near k = (0, 0.48, 0.39)", "valence_spin_splitting_meV": 61, "conduction_spin_splitting_meV": 33, "conduction_spin_splitting_coefficient_α_eV_Å": 0.41}, "structure": {"cell": {"a": 5.154, "c": 6.13}, "sites": [["Cs", "1a", 0, 0, 0], ["Rh", "1b", "1/3", "2/3", 0.4228], ["Pb", "1c", "2/3", "1/3", 0.5305], ["H", "3d", 0.183, 0.817, 0.5734], ["H", "3d", 0.485, 0.515, 0.257]], "relaxed_in": "r²SCAN", "starting_structure": "a calculated one from the Alexandria database"}, "ground_state": {"method": "r²SCAN", "program": "dft", "energy_above_hull_meV_per_atom": 44, "magnetic_order": "none"}, "notes_on_the_results": {"notes": ["Without the coupling, neither edge is a threefold level that lies clear of the other bands, so no split-off energy is given.", "Spins at the valence edge: the band's two branches lie 61 meV apart. The edge is a valley away from the k-points at which time reversal makes them meet, so it has no linear coefficient. Of such points the band comes nearest to the edge at M, 75 meV lower, near which its branches part by 2αk, with α of 0.15 eV Å along [0 1 0], 0.09 roughly along [3 2 1], and next to nothing at right angles to both.", "Spins at the conduction edge: the band's two branches lie 33 meV apart. The edge lies 0.121 Å⁻¹ from L, where time reversal makes them meet, and 10 meV lower than the band there. Near L they part by 2αk, with a linear coefficient α of 0.41 eV Å along [0 1 0], 0.21 roughly along [2 1 −1], and next to nothing at right angles to both. The edge's offset is partly in a direction with less splitting, and parts the levels only as 0.042 Å⁻¹ would at the largest α. The spins turn the opposite way to k as k goes round the point, in Dresselhaus's pattern. Their component along any one axis makes up at most 80% of their squared length, with each direction of k weighted by its splitting squared. The points that are equivalent to it, or nearly, have other axes, and over them all the share is 45%. Rashba's pattern makes up 11% of the spins' squared length, with the same weights."]}, "run_times": {"this_property": ["r²SCAN+SOC single point with band energies (9 atoms, 100 k-points, with a search for the band edges over many further k-points): 17 s on 16 vCPUs (Intel Xeon)."]}}